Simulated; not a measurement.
{"formula": "CuAg2Au9", "space_group": "P4/mmm", "property": "orbital make-up of the electronic states", "method": {"name": "r²SCAN, with Löwdin's projections of the states", "program": "our DFT code", "known_error": "In our tests on 61 crystals, our DFT code and VASP agreed within 0.05 eV on a centre and 1 point on a share nine times in ten, but another choice of orbitals often changes a share by 10 to 60% of itself, and typically moves a centre by 0.1 eV, or by 0.3 for an early metal's d and 0.7 for a metal's p."}, "notes": ["Our DFT code projects the states on free atoms' orbitals, made orthogonal by Löwdin's method, and our own script averages over energy, so counts and shares are approximate.", "A shell's centre is the mean energy of the middle 80% of its filled states, over all its element's atoms, and its marks are the means around their 10% and 90% points. Its count includes its share of the bonds, so a formally empty shell has one too.", "Energies are from the Fermi level, and states are counted down to −12 eV. A shell may have gaps between its marks, so its centre is a mean and needn't be a level. Weight in a distant band can pull a mark far out, and the centre too.", "Densities of states are of both spins, and are converged to about 5%, except beside narrow peaks and in dips. Those at the Fermi level are averaged over about 0.1 eV, so beside a steep edge they take in its tail.", "These states are calculated without spin–orbit coupling, which would split Au 5d."], "caution": "Some of these results are doubtful; see the notes after them.", "structure": {"cell": {"a": 4.081, "c": 12.235}, "sites": [["Cu", "1a", 0, 0, 0], ["Ag", "2g", 0, 0, 0.3298], ["Au", "1c", 0.5, 0.5, 0], ["Au", "2e", 0, 0.5, 0.5], ["Au", "2h", 0.5, 0.5, 0.3296], ["Au", "4i", 0, 0.5, 0.159]], "relaxed_in": "r²SCAN", "starting_structure": "a calculated one from the Alexandria database"}, "values": {"filled_shells": {"Cu 3d": {"electrons_per_atom": 9.8, "centre_eV": -2.27, "lower_mark_eV": -4.0, "upper_mark_eV": -1.7}, "Ag 4d": {"electrons_per_atom": 9.9, "centre_eV": -4.57, "lower_mark_eV": -6.3, "upper_mark_eV": -2.8}, "Au 5d": {"electrons_per_atom": 9.8, "centre_eV": -4.43, "lower_mark_eV": -6.4, "upper_mark_eV": -2.4}}, "states_at_the_fermi_level_per_eV_per_atom": 0.27, "mean_states_per_eV_per_atom_in_ranges_from_the_fermi_level": {"−1.5 to 0 eV": 0.27, "−0.3 to 0 eV": 0.25, "0 to 0.3 eV": 0.26, "0 to 1.5 eV": 0.26}, "shares_at_the_fermi_level_percent": {"Au 5d": 25, "Cu 3d": 2, "Ag 4d": 2, "the rest": 70}, "states_at_the_fermi_level_per_eV_per_atom_of_its_element": {"Cu 3d": 0.075, "Ag 4d": 0.035, "Au 5d": 0.09}}, "ground_state": {"method": "r²SCAN", "program": "our DFT code", "energy_above_hull_meV_per_atom": 9, "magnetic_order": "none"}, "notes_on_the_results": {"notes": ["Within 1.5 eV of the Fermi level the density of states, per eV and atom and averaged over about 0.1 eV, is highest (0.31) at −1.40 eV. Within 1.5 eV of the Fermi level it is lowest (0.21) at −0.35 eV.", "The rest of the states lies in shells that aren't named, such as most elements' outer s, or in no orbital, as between the atoms. At the Fermi level it is so large that the named shells are a poor description. Most metals' empty p shells aren't projected on, so their neighbours' counts and shares take in part of that weight."]}, "run_times": {"this_property": ["Our DFT code, r²SCAN single point with density of states (12 atoms, 243 k-points, 1,536-point k-mesh for the density of states): 15 s on 16 vCPUs (AMD EPYC)."]}}